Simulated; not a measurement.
{"formula": "Ga6Cr4Se15", "space_group": "Cm", "property": "band gap and magnetic moments under pressure", "method": {"name": "r²SCAN, from cells of slightly less and more volume with the shape and atoms relaxed, at 0 K", "program": "dft", "known_error": "In our tests of r²SCAN on nine mostly stiff crystals without moments, the gap's dE/d ln V was on average 1.0 eV from the measured one and its dE/dP 7 meV per GPa, though a soft crystal's error per GPa can be many times that, and those tests say nothing of a magnet's slopes."}, "notes": ["The remaining notes are on the crystal's structure and ground state.", "r²SCAN can choose the wrong magnetic order, or give one to a crystal that really has none."], "caution": "Some of these results are doubtful; see the notes after them.", "values": {"gap_slope_with_pressure_meV_per_GPa": null, "gap_slope_with_log_volume_eV": null, "least_direct_gap_slope_with_log_volume_eV": -1.62, "log_moment_slope_with_log_volume": 0.5, "hydrostatic_bulk_modulus_GPa": 45.0}, "structure": {"cell": {"a": 6.657, "b": 11.403, "c": 15.801, "beta": 100.17}, "sites": [["Ga", "4b", 0, 0.1583, 0], ["Ga", "4b", 0.0209, 0.3326, 0.4785], ["Ga", "4b", 0.2587, 0.169, 0.7964], ["Cr", "2a", 0.2769, 0, 0.2399], ["Cr", "2a", 0.3853, 0, 0.6363], ["Cr", "4b", 0.2784, 0.3428, 0.2388], ["Se", "2a", 0.0916, 0, 0.7243], ["Se", "2a", 0.5706, 0, 0.1545], ["Se", "2a", 0.6869, 0, 0.5528], ["Se", "2a", 0.8092, 0, 0.9378], ["Se", "2a", 0.98, 0, 0.3233], ["Se", "4b", 0.0764, 0.1679, 0.1558], ["Se", "4b", 0.0752, 0.3472, 0.7488], ["Se", "4b", 0.1977, 0.1496, 0.5211], ["Se", "4b", 0.3306, 0.1572, 0.9533], ["Se", "4b", 0.4815, 0.1679, 0.323]], "relaxed_in": "r²SCAN", "starting_structure": "a calculated one from the Alexandria database"}, "ground_state": {"method": "r²SCAN", "program": "dft", "energy_above_hull_meV_per_atom": 66, "band_gap_eV": 0.21, "magnetic_order": "ferromagnetic", "kind_of_order_is_decided_in_this_method": false}, "notes_on_the_results": {"notes": ["With 1% less and more volume (steps of 0.01 in ln V), and the shape and atoms relaxed, in the same magnetic order, the pressure changes by +0.46 and −0.44 GPa, which is a bulk modulus of 45.0 GPa. Each 1% of volume changes a by 0.46%, b by 0.24% and c by 0.32%, and the angles too.", "The r²SCAN gap changes by +7 meV when squeezed and by −11 meV when stretched. Those make no single slope. The squeezed side alone gives a dE/d ln V of −0.70 eV and the stretched side −1.13, and neither counts as a result.", "The least direct gap changes by +15 meV when squeezed and by −17 meV when stretched, so its dE/d ln V is −1.62 eV and its dE/dP is 36.1 meV per GPa.", "The integral of the spin density's size, which is 0.60 μB per atom, changes by −0.49% when squeezed and by +0.50% when stretched, so d ln m/d ln V is 0.50. The net moment doesn't change.", "The remaining notes are on the crystal's structure and ground state.", "The magnetic order is undecided, since the lowest states are too close to rank with confidence.", "Calculated moments can open a gap as narrow as this crystal's in one that is really a metal, as r²SCAN's do in TaSe₂, though a real gap may also be wider."]}, "run_times": {"this_property": ["r²SCAN relaxation in a fixed cell, 7 runs (25 atoms, 72 k-points, spin-polarised): from 2.2 min (3 steps) to 8.6 min (5 steps) on 16 vCPUs (Intel Xeon), summing to 38 min.", "r²SCAN single point with band energies, 3 runs (25 atoms, 72 k-points, bands at 79 k-points, spin-polarised): 2.6 to 6.6 min each on 16 vCPUs (Intel Xeon), summing to 13 min.", "Together these used 14 vCPU-hours."]}}